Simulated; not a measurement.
{"formula": "ZrOTe", "space_group": "P4/nmm", "property": "Seebeck coefficient against doping and temperature", "of": {"carriers": "holes"}, "method": {"name": "Boltzmann equation at a constant relaxation time, on HSE06's bands with spin–orbit coupling, as our own script fitted them to its levels and r²SCAN's", "program": "The DFT code and BoltzTraP2 26.3.1", "known_error": "In our tests on 16 doped crystals with gaps under 1 eV in r²SCAN, it missed 66 measured coefficients by 20 μV/K in the median, and nine in ten by under 70. Our checks add no k-points between the lines that a note describes, so a value can occasionally be off by several times what they show, above all where many bands cross near an edge, as in a supercell."}, "notes": ["Each mass is that of one parabolic band with as many holes and the same conductivity or Seebeck coefficient. Those are of the holes alone, and count the undoped crystal's own among them.", "The values without an axis are for grains of all orientations side by side.", "While one sign of carrier conducts, the coefficient depends on how the relaxation time changes with energy, and not on its length. The second set of values has scattering in proportion to the density of states, which in doped crystals missed measurements by more, nearly always falling short, and sometimes had the wrong sign.", "Doping only moves the Fermi level in the static crystal's bands, which is crude at 10²¹ per cm³. Phonon drag and polarons are left out, and whether the crystal can be so doped or so heated isn't calculated.", "The remaining notes are on the crystal's structure and ground state.", "With spin–orbit coupling a gap in r²SCAN+rVV10 is usually too narrow, so it needn't be nearer the real one than the gap without."], "caution": "Some of these results are doubtful; see the notes after them.", "structure": {"origin_choice": 2, "cell": {"a": 3.646, "c": 8.987}, "sites": [["Zr", "2c", 0.25, 0.25, 0.1334], ["O", "2a", 0.75, 0.25, 0], ["Te", "2c", 0.25, 0.25, 0.6818]], "relaxed_in": "r²SCAN+rVV10", "starting_structure": "a calculated one from the Alexandria database"}, "values": {"net_doping_per_cm3": [1e+18, 1e+19, 1e+20, 1e+21], "seebeck_coefficient_microvolt_per_K": {"300 K": [409, 220, 105, 50], "600 K": [557, 364, 206, 95], "900 K": [589, 458, 277, 130]}, "seebeck_coefficient_with_scattering_by_density_of_states_microvolt_per_K": {"300 K": [348, 160, 20, 22], "600 K": [445, 250, 87, 44], "900 K": [507, 326, 150, 64]}, "seebeck_coefficient_by_axis_microvolt_per_K": {"a": {"300 K": [407, 218, 104, 51], "600 K": [555, 362, 206, 97], "900 K": [592, 459, 279, 134]}, "c": {"300 K": [426, 238, 117, 43], "600 K": [570, 376, 208, 71], "900 K": [565, 448, 262, 95]}}, "conductivity_over_relaxation_time_1e18_per_ohm_m_s": {"300 K": [0.065, 0.64, 5.3, 49], "600 K": [0.056, 0.56, 5.2, 48], "900 K": [0.06, 0.52, 5.0, 47]}, "conductivity_over_relaxation_time_by_axis_1e18_per_ohm_m_s": {"a": {"300 K": [0.089, 0.86, 7.0, 65], "600 K": [0.075, 0.74, 6.9, 65], "900 K": [0.079, 0.69, 6.7, 63]}, "c": {"300 K": [0.019, 0.19, 1.9, 17], "600 K": [0.019, 0.19, 1.9, 16], "900 K": [0.02, 0.17, 1.7, 14]}}, "undoped_seebeck_coefficient_microvolt_per_K": {"600 K": 403, "900 K": 310}, "undoped_seebeck_coefficient_with_scattering_by_density_of_states_microvolt_per_K": {"600 K": 833, "900 K": 558}, "undoped_seebeck_coefficient_by_axis_microvolt_per_K": {"a": {"600 K": 427, "900 K": 322}, "c": {"600 K": 233, "900 K": 226}}, "undoped_conductivity_over_relaxation_time_1e18_per_ohm_m_s": {"600 K": 0.00043, "900 K": 0.025}, "undoped_conductivity_over_relaxation_time_by_axis_1e18_per_ohm_m_s": {"a": {"600 K": 0.00057, "900 K": 0.033}, "c": {"600 K": 0.00016, "900 K": 0.0091}}, "undoped_carriers_of_each_sign_per_cm3": {"600 K": 5600000000000000.0, "900 K": 3.5e+17}, "fermi_level_below_the_valence_band_top_eV": {"300 K": [-0.06, 0.01, 0.12, 0.33], "600 K": [-0.18, -0.06, 0.09, 0.32], "900 K": [-0.34, -0.16, 0.03, 0.3]}, "conductivity_mass_in_electron_masses": {"300 K": [0.43, 0.44, 0.53, 0.57], "600 K": [0.5, 0.51, 0.54, 0.58], "900 K": [0.54, 0.55, 0.56, 0.6]}, "seebeck_mass_in_electron_masses": {"300 K": [0.52, 0.53, 0.83, 1.7], "600 K": [0.82, 0.84, 1.1, 1.7], "900 K": [1.2, 1.2, 1.3, 1.7]}, "highest_power_factor_over_relaxation_time_1e10_W_per_m_K2_s": {"300 K": 13, "600 K": 43, "900 K": 80}, "doping_at_that_power_factor_per_cm3": {"300 K": 5e+20, "600 K": 1e+21, "900 K": 1e+21}, "seebeck_coefficient_at_that_power_factor_microvolt_per_K": {"300 K": 69, "600 K": 96, "900 K": 130}, "with_a_coefficient_of_at_least_100_microvolt_per_K": {"highest_power_factor_over_relaxation_time_1e10_W_per_m_K2_s": {"300 K": 7.9, "600 K": 43}, "doping_at_that_power_factor_per_cm3": {"300 K": 2e+20, "600 K": 9e+20}, "seebeck_coefficient_at_that_power_factor_microvolt_per_K": {"300 K": 100, "600 K": 102}}, "gap_of_these_bands_eV": 1.04}, "ground_state": {"method": "r²SCAN+rVV10", "program": "dft", "energy_above_hull_meV_per_atom": 21, "magnetic_order": "none"}, "notes_on_the_results": {"notes": ["The bands are r²SCAN's, corrected by a fit to HSE06's own levels at 43 k-points. Near the edges the fit misses a point that is left out of it by about 4 meV, on average.", "The bands have a gap of 1.04 eV, against a gap of 0.63 eV in r²SCAN with spin–orbit coupling.", "Within 0.3 eV of their top, the valence bands have maxima at Γ (one valley).", "The sums count the calculated bands' states within 1.2 eV of the band edges, with BoltzTraP2's limit on the Fermi function's argument (fd._FD_XMAX) set to 60. For the second set, our script finds the mean squared velocity at each energy in bins of 0.005 meV, on up to eight randomly shifted k-meshes.", "BoltzTraP2 interpolated the bands from 529 k-points that symmetry leaves distinct, and misses further points near the edges by about 1 meV. The crystal's lattice planes lie up to 9.0 Å apart, so each k-point near a band edge was put on a line of 12 across the zone, at right angles to those planes. As a check, the sums were repeated with lines of half as many, and with a Fourier series that is smoother from one line to the next, each time with other random shifts. That changes the given tables of Seebeck coefficients and conductivities by 1% or less, with a coefficient's size taken as at least 86 μV/K and at most 500.", "The undoped crystal's own electrons and holes change the coefficient by 10 μV/K or more up to 10¹⁸ per cm³ at 900 K, and the second set's often at heavier doping and lower temperature too. Those values hang on the gap, and on giving electrons and holes the same relaxation time.", "The undoped values hang on the gap, and the coefficient above all on the assumption that electrons and holes have the same relaxation time. At 600 K they hold only for a perfect crystal, since a real one's defects can outnumber so few carriers. At 300 K so few carriers cross the gap that they aren't given.", "The highest power factor is sought among the dopings of 10¹⁷ to 10²¹ per cm³ that give the coefficient the carriers' own sign, and leave the Fermi level within 0.5 eV of the gap. At 900 K it is still rising at one of those limits. At 300 and 600 K its coefficient is under 100 μV/K in size, so the carriers' own conduction of heat would leave a poor thermoelectric.", "The remaining notes are on the crystal's structure and ground state.", "At its size, the gap in r²SCAN+rVV10 is typically 20 to 40% too narrow, by our tests, and can be under half the real one."]}, "run_times": {"this_property": ["r²SCAN single point, 2 runs (6 atoms): 6 s (100 k-points) and 6 s (294 k-points) on 4 vCPUs (AMD EPYC).", "r²SCAN single point with band energies, 2 runs (6 atoms, 196 k-points): 7 s (bands at 17 k-points) and 11 s (bands at 123 k-points) on 4 vCPUs (AMD EPYC).", "r²SCAN+SOC single point with band energies, 3 runs (6 atoms, 144 k-points): from 8 s (bands at 40 k-points) to 15 s (bands at 152 k-points) on 16 vCPUs (AMD EPYC), summing to 33 s.", "r²SCAN+SOC single point with band energies (6 atoms, 144 k-points, bands at 12 k-points): 13 s on 4 vCPUs (Intel Xeon Platinum 8488C).", "Gaussian-process model of a hybrid's correction to the bands, 3 runs: 2 s each on 4 vCPUs (AMD EPYC), summing to 6 s.", "HSE06+SOC single point with band energies, 2 runs (6 atoms, 75 k-points, light settings): 42 s (bands at 13 k-points) and 46 s (bands at 18 k-points) on 16 vCPUs (AMD EPYC).", "r²SCAN+SOC single point with band energies, 2 runs (6 atoms, 144 k-points, bands at 161 k-points): 19 to 22 s each on 16 vCPUs (Intel Xeon).", "BoltzTraP2, band interpolation and Boltzmann transport, 3 runs (6 atoms, 9 bands): from 11 s (529 irreducible k-points) to 15 s (338 irreducible k-points) on 4 vCPUs (AMD EPYC), summing to 37 s.", "BoltzTraP2, band interpolation and search for valleys (6 atoms, 9 bands, 213 irreducible k-points): 4 s on 4 vCPUs (AMD EPYC).", "Together these used 49 vCPU-minutes."]}}